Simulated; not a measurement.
{"formula": "Y3Pd2PtIn3", "space_group": "P-62m", "property": "electric field gradients and quadrupole couplings", "method": {"name": "r²SCAN", "program": "our DFT code", "known_error": "These runs use's own PAW data, which differ from the ground state's."}, "notes": ["The gradients are for atoms at rest. Vzz is the tensor's principal value of largest size. A coupling is the size of eQVzz/h, for the isotope's tabulated quadrupole moment Q (Stone, IAEA, INDC(NDS)-0833, 2021).", "Spin–orbit coupling is left out, which can move the gradients at and beside Pt and In. In our tests it moved some heavy elements' by next to nothing, and Bi's in Bi₂Se₃ by over half.", "We haven't compared a gradient at Pt with measurement, so the known error doesn't cover it."], "caution": "Some of these results are doubtful; see the notes after them.", "structure": {"cell": {"a": 7.661, "c": 3.861}, "sites": [["Y", "3f", 0.4037, 0, 0], ["Pd", "2d", "1/3", "2/3", 0.5], ["Pt", "1a", 0, 0, 0], ["In", "3g", 0.7391, 0, 0.5]], "relaxed_in": "r²SCAN", "starting_structure": "a calculated one from the Open Quantum Materials Database"}, "values": {"sites": {"Y": {"Vzz_1e21_V_per_m2": 1.05, "asymmetry": 0.67}, "Pd": {"Vzz_1e21_V_per_m2": 14.6, "asymmetry": 0.0, "isotope": "105Pd", "quadrupole_coupling_size_MHz": 233, "highest_NQR_line_MHz": 69.8}, "Pt": {"Vzz_1e21_V_per_m2": 11.6, "asymmetry": 0.0, "Vzz_axis": "along c"}, "In": {"Vzz_1e21_V_per_m2": -4.37, "asymmetry": 0.74, "isotope": "115In", "quadrupole_coupling_size_MHz": 81.7, "highest_NQR_line_MHz": 13.0}}}, "ground_state": {"method": "r²SCAN", "program": "our DFT code", "energy_above_hull_meV_per_atom": 32, "magnetic_order": "none"}, "notes_on_the_results": {"notes": ["At Pt, a coarser mesh of k-points changes the gradient by 9%.", "By Löwdin's projections in our DFT code, Pt's d orbitals hold 9.06 electrons, and dxy + dx²−y² − (dxz + dyz)/2 − dz² is +0.03, with z along the axis of Vzz. These counts move charge from anions to cations, so they compare only between sites with like neighbours, and to about 0.03 electron. A positive imbalance makes Vzz more positive, but uneven p orbitals, which aren't counted, often outweigh it.", "The gradient at Pd and Pt is what is left of large parts that cancel. In our repeats of gradients over 0.3 × 10²¹ V/m² that passed our other checks, our DFT code's and VASP's sizes differed by over a quarter at 3 of 36 sites of Pd.", "At Y, Pd and In, a coarser mesh of k-points may change the gradient by up to a quarter, or by 0.04 × 10²¹ V/m² where it is small."]}, "run_times": {"this_property": ["Our DFT code, r²SCAN single point with electric field gradients (9 atoms, 2,541 k-points): 2.6 min on 4 vCPUs (Intel Xeon).", "Our DFT code, r²SCAN single point with electric field gradients on a coarser k-mesh as a check (9 atoms, 1,377 k-points): 1.8 min on 4 vCPUs (Intel Xeon).", "Our DFT code, r²SCAN single point (9 atoms, 637 k-points): 38 s on 4 vCPUs (AMD EPYC).", "Together these used 20 vCPU-minutes."]}}